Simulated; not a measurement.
{"formula": "Zr2TiNi3PdAs4", "space_group": "Pm", "property": "Bader charges", "method": {"name": "r²SCAN, with Bader's analysis of the density", "program": "our DFT code", "known_error": "In our tests on over 100 crystals, our DFT code's and VASP's mean charges of an element differed by 0.01 e in the median, and by about 0.3 e at most, in perchlorates, where our DFT code's match a calculation with all the electrons."}, "notes": ["Sites are numbered by element in the order of the structure's list, and are given only where an element's atoms differ by 0.05 e or more.", "A Bader charge is not an oxidation state: in a salt it's usually smaller, and in an alloy it also counts how the atoms share the space.", "Our own script averages the atoms' charges, and gives any maximum of the density on a bond between two like atoms of a non-metal or metalloid to those atoms.", "Electrons between the atoms, as in an electride, count as an atom's unless the density has a maximum there."], "values": {"mean_charges_e": {"Zr": 1.66, "Ti": 1.42, "Ni": -0.18, "Pd": -0.56, "As": -0.91}, "charges_of_unlike_sites_e": {"Ni1": -0.1, "Ni2": -0.22, "Ni3": -0.22, "As1": -0.82, "As2": -0.76, "As3": -1.16, "As4": -0.9}, "mean_basin_volumes_Å3": {"Zr": 13.6, "Ti": 10.7, "Ni": 13.0, "Pd": 17.9, "As": 20.6}}, "structure": {"cell": {"a": 6.428, "b": 3.822, "c": 7.218, "beta": 91.39}, "sites": [["Zr", "1a", 0, 0, 0], ["Zr", "1b", 0.4544, 0.5, 0.5201], ["Ti", "1a", 0.5111, 0, 0.1437], ["Ni", "1a", 0.1302, 0, 0.3796], ["Ni", "1a", 0.592, 0, 0.7782], ["Ni", "1b", 0.34, 0.5, 0.8876], ["Pd", "1b", 0.8348, 0.5, 0.2732], ["As", "1a", 0.2168, 0, 0.6998], ["As", "1a", 0.7474, 0, 0.4732], ["As", "1b", 0.2323, 0.5, 0.1983], ["As", "1b", 0.7088, 0.5, 0.9326]], "relaxed_in": "r²SCAN", "starting_structure": "a calculated one from the Open Quantum Materials Database"}, "ground_state": {"method": "r²SCAN", "program": "our DFT code", "energy_above_hull_meV_per_atom": 42, "magnetic_order": "none"}, "repeats": [{"of": "Bader's analysis", "report": ["The program critic2 divided VASP's r²SCAN density of our DFT code's structure among the atoms by Bader's method.", "Bader charges, in e, as each element's mean: Zr +1.64, Ti +1.39, Ni −0.17, Pd −0.56 and As −0.90.", "Where an element's atoms differ, their charges by site are: Ni1 −0.09, Ni2 −0.21, Ni3 −0.22, As1 −0.81, As2 −0.75, As3 −1.14 and As4 −0.89."]}], "run_times": {"this_property": ["Our DFT code, r²SCAN single point with Bader charges (11 atoms, 504 k-points): 33 s on 16 vCPUs (AMD EPYC)."]}}